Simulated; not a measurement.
{"formula": "ScHf2Ti3", "space_group": "P-62m", "property": "optical response and colour of a metal", "method": {"name": "r²SCAN", "program": "dft", "known_error": "In our tests on 21 metals, its reflectance near 633 nm missed the measured one by 4 percentage points in the median, but by 19 to 28 in copper, TiN and AuAl₂, and in an earlier test by 38 in VN."}, "notes": ["The spectrum is that of independent particles, without local fields or spin–orbit coupling. The free electrons' damping isn't calculated, but taken as 0.1 eV. The transitions between bands are smeared by 0.1 eV, and their lifetimes, which would smooth peaks and dips, are left out.", "A reflectance is a flat surface's at normal incidence, and the colour is that of its mirror reflection in daylight. They and ε are means over polarisations. The film is free-standing and has that mean ε, and the sunlight is AM1.5G. The sphere is far smaller than the wavelength, and a value for a range is a mean over photon energy.", "These are the figures of the magnetic order that is given, and can change much with that order. The plasma energy and colour can be far off if the moments are false.", "The lowest plasmon is taken as the first energy at which ε₁ rises through zero with an ε₂ under 2, or under 5 if that zero is sharp. The strongest peak of energy loss can lie far higher. Over 8 eV ε₁ often grazes zero, so the plasmon can be many eV wide, and another zero could have counted. Its energy hasn't been tested against measurement."], "caution": "The crystal's structure or ground state is in some doubt; see the notes after the results.", "values": {"unscreened_plasma_energy_of_free_electrons_eV": 3.01, "least_unscreened_plasma_energy_over_polarisations_eV": 2.63, "polarisation_of_plasmon_and_onset": "across c", "lowest_plasmon_eV": 9.3, "interband_onset_eV": null, "reflectance_percent": {"450 nm": 58, "550 nm": 60, "633 nm": 60, "650 nm": 59}, "permittivity_at_633_nm": {"ε1": 1.7, "ε2": 32}, "interband_ε2": {"0.5 eV": 50, "0.75 eV": 51, "1 eV": 35, "1.25 eV": 28, "1.5 eV": 26, "2 eV": 31, "3 eV": 15, "5 eV": 7.7}, "colour_CIELAB": {"L*": 82, "a*": 0, "b*": 1, "C*": 1}, "sunlight_absorbed_by_an_opaque_piece_percent": 41, "daylight_through_a_10_nm_film_percent": 17, "width_of_hyperbolic_range_eV": 0.0, "absorption_of_a_small_sphere_in_water_um2_per_um3": {"400 to 700 nm": 12, "700 to 1350 nm": 4.4}, "mean_interband_ε2_from_800_to_2500_nm": 38}, "structure": {"cell": {"a": 5.372, "c": 4.817}, "sites": [["Sc", "1a", 0, 0, 0], ["Hf", "2c", "1/3", "2/3", 0], ["Ti", "3g", 0.3402, 0, 0.5]], "relaxed_in": "r²SCAN", "starting_structure": "a calculated one from the Open Quantum Materials Database"}, "ground_state": {"method": "r²SCAN", "program": "dft", "energy_above_hull_meV_per_atom": 84, "magnetic_order": "ferrimagnetic", "kind_of_order_is_decided_in_this_method": false}, "notes_on_the_results": {"notes": ["The free electrons' plasma energy is 3.01 eV (3.2 across c and 2.6 along c). The plasmon is given for light polarised across c, where the crystal conducts best. That polarisation's ε₁ first rises through zero at 0.56 eV, but with an ε₂ of 38 that is too damped to count as a plasmon. The lowest zero that is sharp, or has little loss, is the plasmon at 9.30 eV.", "For light polarised across c, the ε₂ of the transitions between bands is already over 1 at 0.3 eV, the lowest energy that is looked at, so no onset is given. A clear window, in which it stays under 1 just above the plasmon, is looked for only where the plasmon lies under 5 eV.", "At 633 nm, by axis, ε is 6.2 + 29i across c and −7.2 + 36i along c. Depending on the polarisation, it reflects 57% across c and 66% along c, a contrast of 10 points by the unrounded values.", "The absorption of a small sphere of it in water has no strong, clear peak between 0.5 and 5 eV, but rises to 68 μm² per μm³ by 5 eV. The sphere's plasmon needs ε₁ near −3.5 and a small ε₂.", "From 0.72 eV to 1.39 eV, ε₁ is negative for one polarisation and positive for another, and that is the widest of several such stretches. But to count as hyperbolic it has to be larger in size than ε₂ in both, and no such range is 0.05 eV wide. Within that stretch it comes nearest at 1.06 eV, where ε is 9.2 + 30i across c and −12 + 40i along c.", "The remaining notes are on the crystal's structure and ground state.", "The magnetic order is undecided, since the lowest states are too close to rank with confidence. DFT often gives a metal weak moments that the real one lacks, so this one's may not be real."]}, "run_times": {"this_property": ["r²SCAN single point with independent-particle optics (6 atoms, 810 k-points, 118 bands, k·p interpolation between the k-points, spin-polarised): 78 s on 16 vCPUs (AMD EPYC)."]}}